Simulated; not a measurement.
{"property": "adsorption energy beyond DFT", "adsorbate": "MoF6", "adsorbate_name": "molybdenum hexafluoride", "adsorbate_formula": "F6Mo", "surface": "bare α-Al₂O₃(0001)", "series": ["Adsorption of compounds of Mo on bare α-Al₂O₃(0001), changing the ligands", "Adsorption of the compounds MF6 on bare α-Al₂O₃(0001), changing the central atom M", "Adsorption of MoF6 on bare oxides, changing the oxide", "Adsorption of MoF6 on α-Al₂O₃(0001), changing how the surface is ended"], "definition": "The energy of the slab with one adsorbate, less those of the relaxed clean slab and the free adsorbate, so that a negative one means binding. It has no zero-point, thermal or spin–orbit term.", "slab": "The slab was cut from the bulk crystal, with 4 Al–O₃–Al layers, of which the lowest is held. Its back is bare and relaxed. Its cell has 56 Al and 84 O, and one adsorbate on one side, which is 0.73 per nm².", "structures": "A value beyond DFT is from single points on r²SCAN+rVV10's lattice and structures, and not at its own minimum. The structure with the adsorbate is the lowest found in which it stays whole, from poses that learned potentials proposed. Its Mo is bonded to 1 O of the surface; 2 of its F are each bonded to 1 Al of the surface. Within the slab 1 Al–O bond opened.", "methods": {"RPA": "Exact exchange and the RPA's correlation on PBEsol's orbitals, with PAW, cutoffs of 570 eV for the orbitals and 200 eV for the response, and the DFT code's own corrections for that cutoff and for the mesh. It takes the whole slab, without spin, in a cell 22 Å high, with the Γ point, and the free adsorbate in a box. rSE adds renormalised single excitations.", "the functionals": "Plane-wave PAW DFT, with a dipole correction and Gaussian smearing of 0.01 eV, extrapolated to none. r²SCAN+rVV10 relaxed the slabs at a cutoff of 570 eV with the Γ point. rev-vdW-DF2, RPBE-D3, HSE06-D3 and ωB97M-V are self-consistent single points on those structures, at 510 eV (570 for ωB97M-V). D3 is the dftd3 library's, with zero damping for RPBE and Becke–Johnson damping for HSE06. The free adsorbate is in a box, at Γ. The DFT code's cutoffs are the middle of a smooth edge, and its single points have its search for lower electronic states. The slab's runs have no spin, and that with the adsorbate was tested for a magnetic state."}, "known_errors": {"beyond DFT": "This sort of face and adsorbate is unchecked against measurements. Against 25 measured energies of small molecules on bare MgO, TiO₂ and ZnO, RPA+rSE erred by 0.15 eV (24%) on average, nearly all by binding too strongly, which met our marks; RPA erred by 0.09 eV (15%) on average, which met our marks; r²SCAN+rVV10 erred by 0.12 eV (20%) in the same cases. rSE can overshoot in bonds to a metal with an empty d shell, as it did by 0.23 eV (29%) against 13 measurements on TiO₂. In 76 adsorptions on covalent faces, mostly weak ones (with a median of 0.4 eV), correcting a cluster to CCSD(T) moved RPA+rSE by 0.03 eV (6%) on average, and the RPA alone lay 0.09 eV (17%) from the result. In tests of convergence alone, a finer mesh or a higher response cutoff moved the RPA by 0.01 eV (1%) on average.", "the functionals": "Against 25 measured energies of small molecules on bare MgO, TiO₂ and ZnO, r²SCAN+rVV10 passed our check. It missed them by 0.12 eV on average (20% of their mean), always binding too strongly, and changes between like cases by 0.08 eV (23%). The other methods' errors in the energies were 9% in rev-vdW-DF2, 17% in RPBE-D3, 24% in HSE06-D3 and 19% in ωB97M-V. None of those adsorbates had F or Mo, so this case counts as unchecked. In 76 adsorptions of molecules on silicon and, less often, its oxide and nitride, mostly weak ones, the mean differences from our values corrected to CCSD(T) were 8% (0.05 eV) for r²SCAN+rVV10, 10% for rev-vdW-DF2, 12% for ωB97M-V, 15% for RPBE-D3 and 17% for HSE06-D3. In 70 random cases, two searches that were at least as thorough as this one differed by over 0.05 eV in five (by up to 1.2 eV, or about 50%), and in a sixth only one of them found a minimum with the molecule whole. So a lower structure is missed in a few per cent or more. In 25 cases, 1.3 to 2 times the area moved the energy by 0.02 eV on average (1%), and 0.19 at most. In 27 cases on nine crystalline faces, a slab half as thick again moved it by 0.01 eV on average (1%) and 0.08 at most, but on rutile TiO₂(110) the thickness moved it by up to 0.3 eV (12%)."}, "notes": ["In r²SCAN+rVV10 the search also met a lower product of a reaction, so the whole adsorbate is at best metastable."], "doubts": ["Some of these results are doubtful; see the notes after them."], "adsorption_energy_eV": {"RPA+rSE": -2.02, "RPA": -2.05, "r²SCAN+rVV10": -2.32, "rev-vdW-DF2": -2.02, "RPBE-D3": -1.96, "HSE06-D3": -2.11, "ωB97M-V": -2.19}, "agreement": "All the methods agree on the sign.", "parts_of_RPA+rSE_eV": {"without_correlation": -1.56, "RPA_correlation": -0.49, "single_excitations": 0.03}, "structure": {"about": "In Å, from the slab's nearest atom, with z along the outward normal.", "cell_ang": [[12.576, 0.0, 0.0], [-6.288, 10.891, 0.0], [0.0, 0.0, 28.0]], "adsorbate": ["Mo -0.93 2.12 1.92", "F -1.80 0.74 2.73", "F -0.76 4.19 1.38", "F 0.83 2.47 2.27", "F -1.17 3.04 3.51", "F 0.19 0.15 1.71", "F -2.66 2.66 1.54"], "nearest_atoms_of_the_slab": ["Al 0.00 0.00 0.00", "Al -0.92 4.85 -0.26", "O -0.66 1.80 0.13", "O 0.58 4.27 -0.89", "O -2.21 3.87 -0.84", "O -3.00 1.23 -0.77", "O 1.47 -0.31 -0.78", "Al -4.56 1.82 -0.49", "O -1.32 -0.80 -0.71", "O -1.20 6.50 -0.72", "O -4.82 3.47 -0.74", "Al -1.94 2.35 -1.68", "O 2.15 2.31 -0.78", "O 0.57 -2.74 -0.71", "Al 0.95 2.94 -2.11"]}, "notes_on_the_results": {"doubts": ["It counts as whole, but has 1 Mo–F bond stretched by over 18%, and so has gone part of the way to a reaction."]}, "run_times": ["the RPA on PBEsol's orbitals, in the DFT code, 2 runs (140 to 147 atoms): 66 to 76 s each on one H200.", "the RPA on PBEsol's orbitals, for the free adsorbate, in the DFT code (7 atoms): 25 s on one H100."]}